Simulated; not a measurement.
{"step": "a step that breaks Ge82–Ge93, Ge89–Ge96, Ge97–N194 and N194–H197 and forms Ge89–H197, Ge93–N194 and Ge96–H197, which the search gave in place of Ge–Ge + NH₃ → Ge–NH₂ + H–Ge", "site": "one of the stack's own Ge–Ge bonds", "place": "1.1 Å into the Ge from interface 1, Ge(001) under GeO₂", "stack": "GeO₂ on Ge(001)", "model": "The clean cell has 193 atoms and is 11.4 × 11.4 Å in the plane. It repeats 18 Å of Ge and 11 Å of amorphous GeO₂, with no vacuum. In the plane the Ge has r²SCAN's lattice constant (a = 5.677 Å). The film is one small, fully bonded network of about 3.6 g/cm³, which stands in for the glass. The channel's atoms with one, two and three bonds to O number 4, 4 and 0 at interface 1, and 1, 4 and 3 at interface 2. The cell is one of 48 networks that were annealed by switching bonds under a model of springs, with six H atoms on chosen sorts of site. The learned potential PET-MAD relaxed the lowest, and r²SCAN chose among eight for a low energy, a clean gap, a small field in the channel and a usual density. The cell was aged until 47 anneals and pushes with PET-MAD proposed nothing that r²SCAN put 0.01 eV lower. r²SCAN then relaxed its atoms and its period. A real interface has many local structures, and this is only one.", "method": "Plane-wave PAW DFT in our DFT code, with waves that fade out about a cutoff of 510 eV and end at 561, the one k-point (¼, ¼, ¼) and 0.01 eV of Gaussian smearing. A model of springs sketched routes for this step, with its possible partners and the sides from which they meet. PET-MAD and another learned potential followed those, and proposed 6 routes. The meta-GGA r²SCAN took a single point at each one's top, and relaxed the ends of each, with all atoms free in a fixed lattice. It ran a climbing-image nudged elastic band of five inner images on 2 of them, and the one with about the lowest top is given, with a preference for the named bonds and for low ends. The screened hybrid HSE06 then relaxed that route's ends and band again. The values in the double range-separated hybrid HISS are single points on HSE06's structures. The values in r²SCAN+rVV10 and the GGA RPBE are single points on r²SCAN's structures. The periodic images of each stage's fitted dipole are removed by this study's own model of layered dielectrics. Every functional's start, top and end were solved with a search for lower electronic states. This is one step at one site of one model, and another mechanism can be lower. The energies have no vibrations, tunnelling or temperature.", "known_errors": "Against 10 measured activation energies of H₂'s reaction with dangling bonds and of the H's loss, with zero-point terms, HSE06 was 0.35 eV off on average (16% of their size). That missed our marks, but beat predicting no change between like cases. The others' mean misses were: HISS 0.36 eV (17%), r²SCAN 0.39 eV (18%). At the Si and Ge of a channel, its barriers counted from H₂ in the gas were on average 0.33 eV too low (21%), and its energies to free an H atom 0.48 eV too high (18%). Some of the measured barriers count from H₂ dissolved in the oxide, which could move that first error by 0.1 eV (6%) either way. Those are all in Si, SiGe, SiC or SiO₂, and no other material's, passivant's or step's energy was checked. In 162 cases drawn at random, a wider search from another seed found a top over 0.1 eV lower in r²SCAN for 11, by up to 1.05 eV (65% of its barrier). In 124 cases, VASP's r²SCAN barrier on the same structures differed by 0.01 eV on average (0.9%).", "notes": ["The path was begun for the named step, so a more direct one between these ends can be much lower.", "In HSE06 and r²SCAN the step between the relaxed ends differs from its name, as Ge82–Ge93 also breaks, Ge97–N194 also breaks, Ge93–N194 also forms, Ge96–H197 also forms and Ge96–N194 is parted at both ends."], "conventions": "The reaction energy is the end's less the start's. Each is this route's own local minimum, with the reactants or the products side by side, and their lowest form can lie well under it. Atoms keep their numbers in the clean stack, but for added ones and the site's own H, which follow those, and z runs across the layers. Each near atom is given in one periodic image, so a bond may cross the cell's edge. An IAO charge is an atom's charge in our DFT code's intrinsic atomic orbitals.", "bonds_in_HSE06": {"broken": ["Ge82–Ge93", "Ge89–Ge96", "Ge97–N194", "N194–H197"], "formed": ["Ge89–H197", "Ge93–N194", "Ge96–H197"]}, "barrier_eV": {"HSE06": 3.23, "HISS": 3.38, "r²SCAN": 3.13, "r²SCAN+rVV10": 3.11, "RPBE": 3.04}, "reverse_barrier_eV": {"HSE06": 0.51, "HISS": 0.58, "r²SCAN": 0.53, "r²SCAN+rVV10": 0.52, "RPBE": 0.5}, "reaction_energy_eV": {"HSE06": 2.72, "HISS": 2.79, "r²SCAN": 2.6, "r²SCAN+rVV10": 2.59, "RPBE": 2.55}, "eV over the neutral site alone and NH₃ in the gas": {"start": {"HSE06": 0.07, "HISS": 0.09, "r²SCAN": -0.2, "r²SCAN+rVV10": -0.48, "RPBE": 0.48}, "top": {"HSE06": 3.3, "HISS": 3.47, "r²SCAN": 2.93, "r²SCAN+rVV10": 2.64, "RPBE": 3.53}, "end": {"HSE06": 2.79, "HISS": 2.89, "r²SCAN": 2.4, "r²SCAN+rVV10": 2.12, "RPBE": 3.03}}, "agreement_of_the_functionals": {"spread_of_the_barrier": "0.34 eV, or 11% of HSE06's barrier", "all_give_the_reaction_energy_one_sign": true}, "paths": {"HSE06": {"distance_along_it_angstrom": [0.0, 2.02, 3.64, 4.16, 5.28, 7.1, 9.25], "uncorrected_energy_eV": [0.0, 0.31, 0.37, 0.42, 0.64, 3.22, 2.71], "lengths_angstrom": {"Ge82–Ge93": [2.43, 2.44, 2.57, 2.58, 2.61, 2.99, 3.15], "Ge89–Ge96": [2.51, 2.5, 2.51, 2.51, 2.54, 3.02, 3.42], "Ge89–H197": [5.68, 4.71, 3.74, 3.42, 2.78, 1.79, 1.71], "Ge93–N194": [3.16, 2.84, 2.26, 2.25, 2.23, 1.87, 1.83], "Ge96–N194": [4.31, 3.95, 3.66, 3.61, 3.36, 3.02, 3.68], "Ge96–H197": [4.85, 4.06, 2.97, 2.8, 2.54, 1.8, 1.71], "Ge97–N194": [2.11, 2.91, 3.08, 3.13, 3.32, 3.58, 3.26], "N194–H197": [1.02, 1.01, 1.01, 1.01, 1.01, 1.79, 3.59]}}, "r²SCAN": {"distance_along_it_angstrom": [0.0, 1.51, 2.95, 4.51, 5.82, 7.55, 9.7], "uncorrected_energy_eV": [0.0, 0.25, 0.38, 0.45, 0.68, 3.12, 2.6], "lengths_angstrom": {"Ge82–Ge93": [2.43, 2.43, 2.53, 2.58, 2.62, 2.99, 3.17], "Ge89–Ge96": [2.51, 2.51, 2.51, 2.51, 2.55, 3.03, 3.42], "Ge89–H197": [5.66, 4.99, 4.4, 3.4, 2.75, 1.8, 1.71], "Ge93–N194": [3.16, 3.04, 2.42, 2.28, 2.22, 1.88, 1.83], "Ge96–N194": [4.31, 4.13, 3.79, 3.67, 3.35, 3.03, 3.7], "Ge96–H197": [4.85, 4.44, 3.61, 2.86, 2.55, 1.8, 1.71], "Ge97–N194": [2.12, 2.68, 3.03, 3.11, 3.34, 3.57, 3.27], "N194–H197": [1.02, 1.02, 1.01, 1.01, 1.01, 1.81, 3.59]}}}, "hydrogen's_vibrations_in_r²SCAN": {"moving_atoms_with_all_others_held": ["H197"], "harmonic_modes_per_cm": {"start": [968, 1224, 3377], "top": ["740i", 837, 1338], "end": [546, 717, 1646]}, "zero_point_energy_to_add_eV": {"barrier": {"H": -0.21, "D": -0.149}, "reverse_barrier": {"H": -0.046, "D": -0.032}, "reaction_energy": {"H": -0.165, "D": -0.117}}}, "rates": {"about": "Estimates as (kT/h) exp(−barrier/kT), with any zero-point term above, and with no entropy or tunnelling. They are for atoms that already lie as at that end, so the supply of a reactant isn't in them. A barrier under 0.15 eV has none, nor has a path with no top between its ends, or an end that is held or that lies over a dip. The isotope ratio is from the harmonic partition functions of the modes above. An error of 0.1 eV is a factor of 18 at 125 °C, and of 6 at 400 °C.", "forward at 125 °C": {"log10_per_second": {"HSE06": -25.3, "HISS": -27.2, "r²SCAN": -24.0, "r²SCAN+rVV10": -23.8, "RPBE": -22.9}, "spread_in_decades": 4.3, "rate_over_that_with_D_for_every_moving_H": 6.0}, "forward at 400 °C": {"log10_per_second": {"HSE06": -9.5, "HISS": -10.6, "r²SCAN": -8.7, "r²SCAN+rVV10": -8.6, "RPBE": -8.0}, "spread_in_decades": 2.6, "rate_over_that_with_D_for_every_moving_H": 2.9}, "reverse at 125 °C": {"log10_per_second": {"HSE06": 7.0, "HISS": 6.2, "r²SCAN": 6.8, "r²SCAN+rVV10": 6.9, "RPBE": 7.2}, "spread_in_decades": 1.0, "rate_over_that_with_D_for_every_moving_H": 1.7}, "reverse at 400 °C": {"log10_per_second": {"HSE06": 9.7, "HISS": 9.1, "r²SCAN": 9.5, "r²SCAN+rVV10": 9.6, "RPBE": 9.7}, "spread_in_decades": 0.6, "rate_over_that_with_D_for_every_moving_H": 1.5}}, "electrons_in_HSE06": {"gap of Ge, eV": 0.67, "start": {"iao_charges": {"N194": -0.71, "H195": 0.33, "H196": 0.32, "H197": 0.34, "Ge89": 0.45, "Ge96": 0.43}}, "top": {"iao_charges": {"N194": -0.84, "H195": 0.31, "H196": 0.31, "H197": 0.04, "Ge89": 0.56, "Ge96": 0.56}}, "end": {"iao_charges": {"N194": -0.87, "H195": 0.3, "H196": 0.3, "H197": -0.15, "Ge89": 0.67, "Ge96": 0.65}}}, "ends_in_HSE06": {"start": [{"atom": "N194", "bonds_angstrom": {"H195": 1.013, "H197": 1.016, "H196": 1.016, "Ge97": 2.115}, "bond_angles_degrees": [106.6, 107.3, 107.7, 108.3, 110.4, 116.3]}, {"atom": "H195", "bonds_angstrom": {"N194": 1.013}}, {"atom": "H196", "bonds_angstrom": {"N194": 1.016}}, {"atom": "H197", "bonds_angstrom": {"N194": 1.016}}, {"atom": "Ge89", "bonds_angstrom": {"O192": 1.795, "Ge86": 2.425, "Ge83": 2.462, "Ge96": 2.508}, "bond_angles_degrees": [99.8, 104.3, 105.7, 105.9, 114.0, 125.5]}, {"atom": "Ge96", "bonds_angstrom": {"O150": 1.796, "Ge87": 2.428, "Ge88": 2.436, "Ge89": 2.508}, "bond_angles_degrees": [102.6, 105.5, 107.6, 109.6, 113.5, 117.3]}], "end": [{"atom": "N194", "bonds_angstrom": {"H196": 1.009, "H195": 1.012, "Ge93": 1.831}, "bond_angles_degrees": [108.2, 110.7, 112.2]}, {"atom": "H195", "bonds_angstrom": {"N194": 1.012}}, {"atom": "H196", "bonds_angstrom": {"N194": 1.009}}, {"atom": "H197", "bonds_angstrom": {"Ge89": 1.706, "Ge96": 1.712}, "bond_angles_degrees": [177.8]}, {"atom": "Ge89", "bonds_angstrom": {"H197": 1.706, "O192": 1.761, "Ge86": 2.423, "Ge83": 2.462}, "bond_angles_degrees": [91.8, 98.6, 98.9, 106.1, 118.0, 132.4]}, {"atom": "Ge96", "bonds_angstrom": {"H197": 1.712, "O150": 1.74, "Ge88": 2.388, "Ge87": 2.42}, "bond_angles_degrees": [94.9, 100.6, 101.0, 107.8, 114.4, 130.9]}]}, "near_atoms_in_HSE06_angstrom": {"start": {"H197": [-2.56, -0.16, 3.37], "Ge89": [1.5, 0.48, -0.54], "N194": [-2.61, 0.32, 2.48], "Ge96": [-0.23, -1.33, -0.72], "H196": [-1.78, 0.06, 1.95], "H195": [-2.55, 1.31, 2.69], "O192": [1.33, 1.15, 1.11], "O150": [-0.92, -1.5, 0.93], "Ge87": [-2.1, -0.43, -1.98], "Ge93": [-3.4, 0.96, -0.51], "Ge86": [0.65, 2.34, -1.84], "O146": [0.29, -0.5, 3.27], "Ge131": [1.63, 0.49, 2.68], "Ge122": [-0.13, -1.98, 2.42], "Ge78": [-0.77, 1.06, -3.35], "O182": [-0.94, 3.27, 1.15], "H98": [-2.43, 1.91, 0.22], "Ge83": [3.54, -0.55, -1.47], "Ge88": [0.75, -3.31, -1.73], "Ge75": [2.19, -1.87, -3.11], "O185": [-1.44, -2.83, 3.18], "O183": [-4.07, -1.86, 2.23], "Ge97": [-4.3, -0.31, 1.38], "Ge121": [-3.0, -3.21, 2.44], "Ge127": [-1.25, 4.09, 2.64], "O133": [-1.51, 2.94, 3.94], "Ge82": [-4.98, 2.38, -1.68], "O139": [-3.97, 1.89, 4.33], "O134": [-5.4, 0.82, 2.18], "Ge112": [-2.9, 3.08, 5.01], "Ge118": [-5.55, 1.37, 3.81], "O186": [-3.76, -1.79, 5.38]}, "top, those over 0.1 Å from the start": {"H197": [0.0, 0.0, 0.0], "Ge89": [1.61, 0.66, -0.44], "N194": [-1.25, 0.62, 1.13], "Ge96": [-0.39, -1.59, -0.74], "H196": [-0.96, 1.57, 1.35], "H195": [-1.27, 0.09, 1.99], "O192": [1.66, 1.27, 1.23], "O150": [-0.83, -2.17, 0.86], "Ge87": [-2.2, -0.36, -1.84], "Ge93": [-2.87, 0.76, 0.19], "O146": [0.38, -0.67, 3.08], "Ge131": [1.79, 0.31, 2.68], "Ge122": [-0.07, -2.26, 2.43], "Ge78": [-0.81, 1.06, -3.25], "O182": [-0.88, 3.4, 1.16], "H98": [-3.03, 2.28, 0.27], "Ge88": [0.84, -3.34, -1.86], "O185": [-1.42, -2.96, 3.26], "O183": [-3.81, -1.54, 2.5], "Ge97": [-4.64, -0.54, 1.27], "Ge121": [-3.06, -3.1, 2.58], "Ge127": [-1.18, 4.23, 2.66], "O133": [-1.42, 3.04, 3.91], "Ge82": [-4.9, 2.11, -1.53], "O139": [-3.82, 1.77, 4.12], "O134": [-5.52, 0.74, 2.11], "Ge112": [-2.87, 3.0, 4.89], "Ge118": [-5.47, 1.32, 3.74]}, "end, those over 0.1 Å from the start": {"H197": [0.7, -0.49, -0.65], "Ge89": [1.8, 0.8, -0.49], "N194": [-1.68, 0.45, 1.86], "Ge96": [-0.46, -1.75, -0.82], "H196": [-1.29, 1.33, 2.16], "H195": [-2.15, 0.02, 2.65], "O192": [1.47, 1.23, 1.19], "O150": [-0.84, -2.07, 0.84], "Ge87": [-2.19, -0.31, -1.72], "Ge93": [-2.81, 0.69, 0.44], "O146": [0.45, -0.66, 3.23], "Ge131": [1.77, 0.35, 2.67], "Ge122": [-0.12, -2.11, 2.42], "Ge78": [-0.82, 1.05, -3.23], "H98": [-2.97, 2.2, 0.26], "Ge83": [3.6, -0.51, -1.54], "Ge88": [0.88, -3.43, -1.87], "O183": [-3.97, -1.59, 2.52], "Ge97": [-4.72, -0.55, 1.25], "Ge121": [-3.09, -3.08, 2.58], "Ge127": [-1.18, 4.19, 2.63], "O133": [-1.42, 3.01, 3.9], "Ge82": [-4.79, 2.12, -1.54], "O139": [-3.83, 1.75, 4.12], "O134": [-5.58, 0.74, 2.11], "Ge112": [-2.87, 2.98, 4.88], "Ge118": [-5.49, 1.32, 3.73]}}, "other_routes_in_r²SCAN": ["Its top lies 0.27 eV over the given one's, and in it Ge97–N194 also breaks and Ge89–N194 also forms."], "run_times": ["r²SCAN relaxation in our DFT code (193 atoms): 119 s on 16 vCPUs (AMD EPYC).", "r²SCAN single point with a search for lower states in our DFT code (193 atoms): 159 s on 16 vCPUs (AMD EPYC).", "sketches of the reaction's routes from a model of springs: 3 s on 2 vCPUs (Intel Xeon).", "searches for saddles and their ends with a learned potential, and not DFT (197 atoms): 43 s on one shared H100.", "r²SCAN single point in our DFT code, 6 runs (197 atoms): 46 to 159 s each on 16 vCPUs (AMD EPYC, AMD EPYC 9755, Intel Xeon, Intel Xeon 6975P-C).", "r²SCAN relaxation of a reaction's end in our DFT code, 12 runs (197 atoms): 152 to 538 s each on 16 vCPUs (AMD EPYC, Intel Xeon, Intel Xeon 6975P-C).", "search of the reaction's routes with the learned potential PET-MAD (197 atoms): 716 s on 16 vCPUs (Intel Xeon).", "r²SCAN elastic band in our DFT code, 2 runs (197 atoms): 837 to 1,663 s each on 32 vCPUs (Intel Xeon).", "r²SCAN single point with a search for lower states in our DFT code, 3 runs (197 atoms): 13 s each on one H100.", "HSE06 relaxation in our DFT code (193 atoms): 317 s on 32 vCPUs (AMD EPYC).", "HSE06 single point with a search for lower states in our DFT code (193 atoms): 48 s on one H200.", "HSE06 relaxation of a reaction's end in our DFT code, 2 runs (197 atoms): 20 to 22 s each on one H100.", "HSE06 elastic band in our DFT code (197 atoms): 147 s on one H100.", "HSE06 single point with a search for lower states in our DFT code, 3 runs (197 atoms): 44 to 45 s each on one H100.", "HISS single point with a search for lower states in our DFT code, 3 runs (197 atoms): 58 to 59 s each on one H100.", "HISS single point with a search for lower states in our DFT code (193 atoms): 60 s on one H200.", "RPBE single point with a search for lower states in our DFT code, 3 runs (197 atoms): 12 s each on one H100.", "RPBE single point with a search for lower states in our DFT code (193 atoms): 150 s on 16 vCPUs (AMD EPYC).", "r²SCAN+rVV10 single point with a search for lower states in our DFT code, 3 runs (197 atoms): 13 s each on one H100.", "r²SCAN+rVV10 single point with a search for lower states in our DFT code (193 atoms): 278 s on 16 vCPUs (AMD EPYC).", "r²SCAN displacements of hydrogen in our DFT code, 3 runs (197 atoms): 243 to 512 s each on 16 vCPUs (AMD EPYC, Intel Xeon)."]}